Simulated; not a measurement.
{"material": "Fm-3m Pb(100) on Fm-3m Co(100)", "family": "joints between two conductors", "design": {"substrate": "Co Fm-3m", "film": "Pb", "fit": 1}, "method": "One abrupt interface between two stoichiometric slabs in vacuum, at 0 K, with the film strained to the substrate. Indices are on the axes of each space group's standard setting. Each crystal was relaxed beforehand in r²SCAN+rVV10 in VASP. The learned potential PET-MAD ranked its faces and endings, and with D3 chose the arrangement, and but for magnetic metals and some other magnets set the film's thinning and inner displacements and each slab's far face, which DFT holds as they are. r²SCAN+rVV10 in our DFT code (PAW, 480 eV, dipole correction) relaxed up to 6 Å on each side of the interface, and the same atoms of each slab alone, for up to three pairs of endings. The values are those of the pair with the highest work of separation less the cost of its two cuts, which is the potential's less what the bare slabs gain in DFT.", "check_against_measurements": {"summary": "The works were compared with published values for 30 pairs. The 6 pairs of solid elements, whose values rest on estimated surface energies, were 0.27 J/m² off (root mean square), but the 24 of a metal on a carbide, nitride or boride, mostly measured as liquid drops and then raised by 28% (the median by which the solid metals' calculated surface energies exceed their liquids' measured surface tensions), were 1.3 J/m² too high on average, and their differences hardly beat predicting none (1.15 against 1.26 J/m²). The work functions of 41 faces, nearly all of elements, were 0.31 eV off, and 0.11 eV too low on average. Works between other compounds, and the distance, are unchecked. About a fifth of the library was added after this comparison: most of its magnets, ordered alloys and semimetals, every crystal of over 24 atoms, and those with Pr, Nd or a noble gas.", "properties": {"work of separation": {"bar": "missed, with an error in a change of 1.18 J/m², against a bar of 0.45 and 1.44 for predicting no change", "least_change_taken_as_resolved": "1.45 J/m²"}, "contact potential": {"bar": "missed, with an error in a change of 0.41 eV, against a bar of 0.30 and 0.82 for predicting no change", "least_change_taken_as_resolved": "0.45 eV"}}}, "warnings": ["Nothing tests how far the two crystals would react in time, or whether this interface could be grown. Other faces, endings or oxygen contents can give very different values."], "substrate": {"formula": "Co", "space_group": "Fm-3m", "lattice_lengths_A": [3.502, 3.502, 3.502], "face": "(100)", "cells_in_the_ending": 1, "outer_planes_before_relaxing": "Co, Co at 1.8 Å", "bare_work_function_eV": 4.47}, "film": {"formula": "Pb", "space_group": "Fm-3m", "lattice_lengths_A": [4.963, 4.963, 4.963], "face": "(100)", "cells_in_the_ending": 1, "outer_planes_before_relaxing": "Pb, Pb at 2.5 Å", "note": "The lattice lengths are the unstrained crystal's, and the bare levels the strained film's.", "bare_work_function_eV": 3.93}, "fit": "1 cell of Pb(100) on 2 of Co(100), with [01-1] along [001], in 12.3 Å² and 19 atoms; the film is strained by −0.2% and −0.2% in the plane and +0.5% along its normal", "values": {"work_of_separation_J_per_m2": 2.12, "shortest_distance_across_A": 2.81, "contact_potential_eV": -0.54}, "standard_errors": {}, "definitions": {"work_of_separation_J_per_m2": "The energy to part the interface into two relaxed slabs, with the film still strained.", "shortest_distance_across_A": "The shortest distance between an atom of the substrate and one of the film.", "contact_potential_eV": "The film's work function less the substrate's, on the bare faces that join."}, "search": ["the learned potential PET-MAD, with D3's dispersion, relaxed 32 placings, and has a work of separation of 3.15 J/m² for this one", "the potential has no spin, and was given Ni in place of Co", "in the search, ferromagnetic Co kept its bulk's structure throughout"], "other_endings": [], "bonding": "shortest distance across 2.81 Å (Pb–Co, the film's atom first); contacts within 1.17 times their covalent radii and 0.7 Å of both atoms' shortest: Pb–Co 32.6 per nm² at 2.81 Å", "structure": {"cell_A": [[2.476, 2.476, 0.0], [-2.476, 2.476, 0.0], [0.0, 0.0, 35.84]], "symbols": "Co Co Co Co Co Co Co Co Co Co Co Co Co Co Pb Pb Pb Pb Pb", "substrate_atoms": 14, "positions_from_the_learned_potential_A": [[0.0, 0.0, 6.69], [1.24, 1.24, 8.44], [0.0, 0.0, 10.19], [1.24, 1.24, 11.94], [0.0, 0.0, 13.69], [1.24, 1.24, 15.44], [0.0, 0.0, 17.19], [0.0, 2.48, 6.69], [1.24, 3.71, 8.44], [0.0, 2.48, 10.19], [1.24, 3.71, 11.94], [0.0, 2.48, 13.69], [1.24, 3.71, 15.44], [0.0, 2.48, 17.19], [1.23, 1.25, 29.15], [-1.25, 1.25, 26.77], [1.23, 1.25, 24.2], [-1.24, 1.25, 21.8], [1.23, 1.23, 19.2]], "relaxed_positions_A": [[0.0, 0.0, 6.69], [1.24, 1.24, 8.44], [0.0, 0.0, 10.19], [1.24, 1.24, 11.94], [-0.0, -0.0, 13.68], [1.24, 1.24, 15.41], [-0.0, -0.0, 17.13], [0.0, 2.48, 6.69], [1.24, 3.71, 8.44], [0.0, 2.48, 10.19], [1.24, 3.71, 11.94], [-0.0, 2.48, 13.68], [1.24, 3.71, 15.44], [-0.0, 2.48, 17.13], [1.24, 1.25, 29.2], [-1.24, 1.25, 26.82], [1.23, 1.25, 24.25], [-1.24, 1.25, 21.84], [1.24, 1.24, 19.32]], "largest_force_eV_per_A": 0.012}, "run_times": ["structure search with the learned potential PET-MAD and D3 (19 atoms): 56 s on 16 vCPUs (Intel Xeon).", "r²SCAN+rVV10 relaxation of a slab in our DFT code, 3 runs (5 to 19 atoms): 28 to 164 s each on 16 vCPUs (AMD EPYC, Intel Xeon).", "r²SCAN+rVV10 single point of a slab in our DFT code, 3 runs (5 to 19 atoms): 13 to 167 s each on 16 vCPUs (AMD EPYC, Intel Xeon)."]}